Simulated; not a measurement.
{"formula": "SbF3", "space_group": "Pnma", "property": "Bader charges", "method": {"name": "r²SCAN+rVV10, with Bader's analysis of the density", "program": "our DFT code", "known_error": "In our tests on over 100 crystals, our DFT code's and VASP's mean charges of an element differed by 0.01 e in the median, and by about 0.3 e at most, in perchlorates, where our DFT code's match a calculation with all the electrons."}, "notes": ["A Bader charge is not an oxidation state: in a salt it's usually smaller, and in an alloy it also counts how the atoms share the space.", "Our own script averages the atoms' charges, and gives any maximum of the density on a bond between two like atoms of a non-metal or metalloid to those atoms.", "The values leave out spin–orbit coupling.", "The remaining notes are on the crystal's structure and ground state.", "The gap of a halide in r²SCAN+rVV10 is typically 25 to 35% too narrow, by our tests."], "caution": "The crystal's structure or ground state is in some doubt; see the notes after the results.", "structure": {"cell": {"a": 7.604, "b": 7.364, "c": 4.358}, "sites": [["Sb", "4c", 0.0534, 0.25, 0.0469], ["F", "4c", 0.4866, 0.25, 0.8943], ["F", "8d", 0.1411, 0.5734, 0.9046]], "relaxed_in": "r²SCAN+rVV10", "starting_structure": "a guess, made by putting other elements into another crystal's structure, and relaxing or resizing it with learned potentials"}, "values": {"mean_charges_e": {"Sb": 2.27, "F": -0.76}, "mean_basin_volumes_Å3": {"Sb": 17.2, "F": 14.6}}, "ground_state": {"method": "r²SCAN+rVV10", "program": "our DFT code", "energy_above_hull_meV_per_atom": 5, "magnetic_order": "none"}, "notes_on_the_results": {"notes": ["The remaining notes are on the crystal's structure and ground state.", "The crystal's relaxation moved far from the starting structure.", "The crystal lies 5 meV per atom above another structure of this formula, a measured one (COD 1527327) in space group Ama2."]}, "run_times": {"this_property": ["Our DFT code, r²SCAN+rVV10 single point with Bader charges (16 atoms, 160 k-points): 26 s on 4 vCPUs (AMD EPYC)."]}}